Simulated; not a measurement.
{"material": "amorphous SiO₂/largely crystalline HfO₂ with an oxide layer of 50% Sc and 50% V", "family": "dipole layers between amorphous silica and largely crystalline hafnia", "design": {"dopant": "Sc", "codopant": "V", "share": 50}, "added_cations_1e14_per_cm2": {"Sc": 3.63, "V": 3.63}, "method": "Learned potentials made this structure. NEP89 quenched the two films, and PET-MAD relaxed them, and then, with every mass set to 25 u, melted the middle of the stack at 5000 K, held it at 3200 K for 4.5 ps, cooled it to 1400 K in 9 ps and then to 100 K, and relaxed it. r²SCAN at 500 eV (PAW, Γ point, dipole correction) then relaxed it for up to 12 steps, towards 0.12 eV/Å. Atoms tagged 0 stayed where the potentials put them, and those tagged 2 moved as one body. The undoped stacks' and crystalline oxides' values were calculated beforehand in the DFT code, with the same PAW files. A threshold shift is the vacuum step of a blank, which is the same stack with a layer of HfO₂, less this stack's.", "check_against_measurements": "This method missed its check: for six elements, differences between mean shifts were 0.32 V off, where 0.25 was allowed and predicting no change gives 0.44. That supports a large change's direction, and not its size. The other quantities are unchecked. Measured with Sc alone, in other stacks: −0.05 V for a whole film of its oxide, with fixed charge taken out (Adachi et al., ECS Transactions 11(4), 157, 2007). No measured shift was compared for V.", "limits": "There is no silicon channel, gate metal or fixed charge, and the layer was put at the interface by hand. The potentials have no explicit long-range electrostatics. PET-MAD's energies favour large dipoles more than r²SCAN's do, so it probably exaggerates differences between layers. The slab's free faces can set its gap. The melt's height is fixed by an assumed volume for each oxide, which the added thickness mostly repeats.", "note": "This is one small glass. Its step scatters from glass to glass by 0.6 to 1.2 V, depending on the layer, so only the mean of many is a prediction. A state's shares are as the DFT code divides it among the atoms, and another division would give other shares.", "zero_of_the_shifts": "The blank only adds HfO₂ to HfO₂, which should shift nothing, yet its vacuum step lies 0.26 ± 0.05 V from that of the stack with no layer, for an unknown cause. So the zero of these shifts is unsure by about that much, and those from the blank were mostly more negative than the measured ones. This layer's mean shift is negative from the blank and positive from the stack with no layer, so the calculation doesn't show which way it moves a threshold.", "threshold_shift_of_all_cells_V": {"mean": -0.174, "standard_error": 0.071, "cells": 126, "mean_from_the_stack_with_no_layer": 0.092}, "r2SCAN": {"vacuum_step_hafnia_less_silica_eV": -1.728, "slab_gap_eV": 2.155, "highest_filled_state_shares": {"O": 0.95, "Si": 0.02, "Hf": 0.01, "V": 0.0, "Sc": 0.02}, "lowest_empty_state_shares": {"O": 0.24, "Si": 0.0, "Hf": 0.03, "V": 0.73, "Sc": 0.0}, "threshold_shift_V": 0.359, "largest_force_left_eV_per_angstrom": 0.082, "dopants": {"Sc": {"effective_coordination_number": 4.64, "oxygen_bond_angstrom": 2.051, "share_of_its_oxygens_on_Si": 0.44, "share_of_its_oxygens_on_Hf": 0.44}, "V": {"effective_coordination_number": 4.18, "oxygen_bond_angstrom": 1.746, "share_of_its_oxygens_on_Si": 0.24, "share_of_its_oxygens_on_Hf": 0.59}}, "Si_O_Si_bridges": 42, "oxygens_on_one_Si": 12, "O_O_bonds": 0}, "structure_from_the_learned_potentials": {"cell_angstrom": [10.5, 10.5, 29.0], "elements": "O O Si O O O O Si Si O O Si O O O Si O O Si Si Si O O Si O O O Si O O Si Si O O O O O Si Si O O O Si Si O O Si O O Si O O O O O O O O O Si O Si Si O O O O Si Si O O Si Hf O O O Hf Hf O O O Hf O Hf O Hf Hf O O Hf Hf O O O O Hf O O O O Hf Hf O Hf Hf O O O O O O O O O Hf Hf Hf Hf O O O O O Hf O O Hf O O O O Hf O O O Hf Hf O O O Hf O O O O O O O V V O O O Sc V O Sc O V Sc O Sc O O O O O O", "tags": "100010111010110001101101111100110011101101010001000101011110010100001000112212121111212222222122211212122112112211121222122111111112122211221221111111111111111111111111", "positions_angstrom": [[10.189, 3.159, 9.715], [0.514, 7.755, 7.843], [7.578, 5.099, 5.882], [5.448, 2.96, 7.236], [8.877, 1.321, 11.023], [6.96, 9.418, 5.665], [6.017, 5.597, 16.034], [10.235, 4.533, 10.571], [3.425, 0.063, 9.242], [1.35, 4.02, 5.297], [7.826, 0.446, 15.217], [0.034, 3.964, 6.282], [2.785, 0.211, 10.709], [0.794, 8.427, 13.925], [3.249, 5.728, 5.528], [6.077, 6.374, 8.136], [7.47, 6.648, 5.308], [9.932, 5.848, 9.626], [8.976, 2.044, 9.592], [3.808, 7.034, 6.292], [6.341, 4.01, 9.93], [9.109, 4.472, 11.754], [5.039, 7.69, 5.463], [5.867, 1.883, 11.838], [1.188, 4.803, 11.293], [6.175, 0.999, 10.521], [7.631, 3.089, 9.35], [4.296, 7.478, 12.778], [6.71, 7.757, 7.569], [0.316, 5.029, 7.473], [6.271, 10.228, 9.486], [10.366, 7.926, 12.692], [4.504, 6.445, 7.666], [2.979, 3.756, 7.369], [1.291, 5.138, 16.389], [9.404, 9.096, 12.147], [10.32, 4.685, 14.139], [4.164, 3.02, 8.193], [9.055, 5.135, 13.223], [5.112, 0.283, 14.873], [4.05, 3.232, 5.045], [1.959, 6.314, 9.384], [5.555, 2.891, 5.63], [6.558, 0.309, 14.238], [9.461, 0.794, 8.476], [3.743, 1.508, 8.601], [9.966, 0.881, 6.946], [4.759, 9.659, 9.33], [0.534, 10.145, 6.634], [2.902, 4.169, 5.778], [2.411, 9.718, 8.373], [6.364, 5.689, 9.659], [6.595, 4.036, 5.118], [6.158, 3.45, 11.482], [0.008, 2.388, 6.67], [2.141, 0.166, 13.179], [5.812, 7.158, 12.372], [3.278, 6.55, 11.839], [0.846, 7.382, 11.551], [0.559, 6.25, 8.484], [9.084, 4.483, 5.716], [3.415, 0.054, 12.184], [1.488, 8.949, 7.287], [4.78, 3.753, 9.467], [8.576, 0.774, 6.136], [6.12, 1.372, 5.454], [6.996, 5.216, 7.417], [7.029, 0.372, 6.391], [1.912, 6.263, 11.031], [2.605, 8.134, 6.402], [6.599, 0.377, 8.015], [6.583, 7.89, 5.944], [1.529, 2.123, 18.748], [3.043, 8.933, 20.236], [6.427, 5.56, 23.947], [1.508, 0.312, 22.141], [4.135, 3.744, 19.868], [2.619, 9.059, 22.423], [3.598, 6.433, 18.052], [9.284, 3.81, 21.942], [0.044, 9.471, 16.194], [1.647, 5.498, 18.47], [7.702, 4.631, 13.984], [9.498, 3.905, 19.844], [3.984, 2.062, 23.911], [1.338, 9.332, 17.707], [0.032, 0.309, 23.528], [4.038, 0.313, 21.947], [9.233, 2.062, 23.902], [2.622, 2.062, 22.432], [7.868, 5.559, 22.419], [9.231, 5.565, 23.898], [6.428, 9.055, 23.948], [5.477, 0.529, 18.021], [1.175, 2.06, 23.955], [5.283, 0.306, 23.532], [4.035, 3.809, 21.948], [10.287, 0.62, 14.195], [0.203, 0.747, 18.017], [6.754, 3.808, 22.14], [4.257, 7.294, 19.834], [5.282, 7.307, 23.525], [0.251, 9.328, 19.646], [5.282, 3.808, 23.533], [7.87, 2.059, 22.425], [8.041, 5.663, 20.282], [2.84, 5.553, 20.276], [1.505, 3.81, 22.142], [5.41, 5.46, 20.409], [5.464, 9.004, 19.67], [9.282, 7.309, 21.936], [6.755, 0.308, 22.138], [8.577, 7.852, 18.116], [5.753, 8.679, 16.698], [6.748, 2.165, 18.542], [0.03, 3.81, 23.531], [7.014, 9.05, 18.317], [2.618, 5.562, 22.425], [1.174, 5.562, 23.949], [9.286, 0.314, 21.94], [0.075, 5.661, 19.895], [4.033, 7.307, 21.941], [6.427, 2.056, 23.951], [4.218, 0.217, 19.786], [8.041, 2.023, 20.2], [2.851, 2.023, 20.328], [9.44, 0.398, 19.781], [8.1, 0.412, 18.104], [0.323, 3.778, 18.302], [5.344, 2.02, 20.011], [6.202, 6.83, 18.502], [0.03, 7.309, 23.523], [8.176, 9.184, 20.246], [1.501, 7.31, 22.131], [3.985, 9.058, 23.898], [7.868, 9.059, 22.417], [4.523, 7.172, 16.326], [2.81, 0.402, 18.291], [6.752, 7.309, 22.13], [1.176, 9.057, 23.948], [9.733, 7.569, 19.672], [9.234, 9.06, 23.893], [3.983, 5.562, 23.903], [0.114, 2.107, 20.194], [5.597, 3.984, 18.461], [2.832, 3.668, 18.343], [4.41, 1.347, 12.353], [0.903, 7.39, 18.245], [1.146, 10.116, 14.509], [7.269, 4.519, 15.716], [6.944, 2.998, 16.325], [10.319, 2.654, 15.969], [7.932, 3.974, 18.579], [4.207, 10.319, 16.534], [6.648, 5.342, 19.183], [9.151, 6.78, 13.01], [8.796, 0.424, 12.705], [8.851, 5.056, 16.343], [10.408, 4.315, 15.873], [7.374, 8.178, 11.876], [7.173, 9.098, 10.161], [9.479, 0.675, 16.26], [3.117, 8.618, 16.83], [4.027, 9.076, 12.425], [7.051, 9.653, 13.172], [4.067, 7.223, 14.388], [2.174, 0.196, 15.741], [6.844, 1.58, 13.141]]}, "structure_after_r2SCAN": {"cell_angstrom": [10.5, 10.5, 29.0], "elements": "O O Si O O O O Si Si O O Si O O O Si O O Si Si Si O O Si O O O Si O O Si Si O O O O O Si Si O O O Si Si O O Si O O Si O O O O O O O O O Si O Si Si O O O O Si Si O O Si Hf O O O Hf Hf O O O Hf O Hf O Hf Hf O O Hf Hf O O O O Hf O O O O Hf Hf O Hf Hf O O O O O O O O O Hf Hf Hf Hf O O O O O Hf O O Hf O O O O Hf O O O Hf Hf O O O Hf O O O O O O O V V O O O Sc V O Sc O V Sc O Sc O O O O O O", "tags": "100010111010110001101101111100110011101101010001000101011110010100001000112212121111212222222122211212122112112211121222122111111112122211221221111111111111111111111111", "positions_angstrom": [[10.185, 3.202, 9.68], [0.514, 7.755, 7.843], [7.578, 5.099, 5.882], [5.448, 2.96, 7.236], [8.872, 1.4, 10.979], [6.96, 9.418, 5.665], [5.944, 5.83, 15.932], [10.206, 4.57, 10.545], [3.402, 0.077, 9.246], [1.35, 4.02, 5.297], [7.719, 0.528, 15.214], [0.034, 3.964, 6.282], [2.711, 0.253, 10.686], [0.678, 8.566, 13.874], [3.249, 5.728, 5.528], [6.077, 6.374, 8.136], [7.47, 6.648, 5.308], [9.913, 5.885, 9.605], [8.975, 2.084, 9.541], [3.808, 7.034, 6.292], [6.351, 4.029, 9.89], [9.035, 4.543, 11.68], [5.039, 7.69, 5.463], [5.859, 1.925, 11.78], [1.138, 4.857, 11.301], [6.199, 1.017, 10.495], [7.629, 3.11, 9.285], [4.263, 7.566, 12.723], [6.71, 7.757, 7.569], [0.316, 5.029, 7.473], [6.256, 10.237, 9.478], [10.33, 8.043, 12.594], [4.504, 6.445, 7.666], [2.979, 3.756, 7.369], [1.192, 5.431, 16.253], [9.384, 9.193, 12.004], [10.235, 4.831, 14.038], [4.164, 3.02, 8.193], [8.973, 5.265, 13.116], [5.024, 0.404, 14.707], [4.05, 3.232, 5.045], [1.954, 6.308, 9.377], [5.555, 2.891, 5.63], [6.513, 0.36, 14.172], [9.461, 0.794, 8.476], [3.743, 1.508, 8.601], [9.966, 0.881, 6.946], [4.738, 9.68, 9.362], [0.534, 10.145, 6.634], [2.902, 4.169, 5.778], [2.411, 9.718, 8.373], [6.371, 5.704, 9.652], [6.595, 4.036, 5.118], [6.189, 3.48, 11.437], [0.008, 2.388, 6.67], [2.134, 0.225, 13.167], [5.776, 7.215, 12.341], [3.255, 6.603, 11.816], [0.842, 7.452, 11.508], [0.559, 6.25, 8.484], [9.084, 4.483, 5.716], [3.388, 0.127, 12.141], [1.488, 8.949, 7.287], [4.782, 3.77, 9.454], [8.576, 0.774, 6.136], [6.12, 1.372, 5.454], [6.996, 5.216, 7.417], [7.029, 0.372, 6.391], [1.89, 6.3, 11.021], [2.605, 8.134, 6.402], [6.599, 0.377, 8.015], [6.583, 7.89, 5.944], [1.385, 2.428, 18.587], [2.888, 9.247, 20.063], [6.264, 5.877, 23.785], [1.345, 0.629, 21.979], [3.985, 4.061, 19.706], [2.456, 9.376, 22.261], [3.472, 6.684, 17.93], [9.122, 4.128, 21.78], [-0.035, 9.69, 16.09], [1.497, 5.808, 18.331], [7.595, 4.846, 13.876], [9.343, 4.215, 19.682], [3.822, 2.379, 23.749], [1.262, 9.628, 17.609], [-0.13, 0.626, 23.366], [3.875, 0.63, 21.785], [9.071, 2.379, 23.74], [2.459, 2.379, 22.27], [7.706, 5.876, 22.257], [9.069, 5.882, 23.736], [6.266, 9.372, 23.785], [5.366, 0.808, 17.881], [1.013, 2.377, 23.793], [5.121, 0.624, 23.37], [3.873, 4.126, 21.786], [10.217, 0.796, 14.085], [0.087, 1.014, 17.889], [6.592, 4.125, 21.978], [4.102, 7.612, 19.681], [5.12, 7.624, 23.363], [0.114, 9.633, 19.534], [5.12, 4.125, 23.371], [7.708, 2.376, 22.263], [7.878, 5.975, 20.117], [2.675, 5.855, 20.131], [1.343, 4.127, 21.98], [5.258, 5.783, 20.254], [5.326, 9.291, 19.514], [9.12, 7.626, 21.774], [6.592, 0.626, 21.976], [8.439, 8.152, 17.972], [5.658, 8.956, 16.55], [6.616, 2.461, 18.387], [-0.132, 4.127, 23.368], [6.895, 9.375, 18.156], [2.456, 5.879, 22.263], [1.012, 5.88, 23.787], [9.124, 0.631, 21.778], [-0.087, 5.963, 19.749], [3.87, 7.624, 21.779], [6.265, 2.373, 23.789], [4.098, 0.526, 19.633], [7.902, 2.35, 20.04], [2.703, 2.347, 20.17], [9.31, 0.703, 19.64], [7.988, 0.72, 17.979], [0.163, 4.089, 18.136], [5.203, 2.337, 19.849], [6.05, 7.11, 18.306], [-0.133, 7.626, 23.36], [8.027, 9.493, 20.096], [1.339, 7.627, 21.968], [3.822, 9.375, 23.736], [7.706, 9.376, 22.255], [4.458, 7.415, 16.245], [2.699, 0.72, 18.164], [6.59, 7.626, 21.968], [1.014, 9.374, 23.785], [9.591, 7.88, 19.526], [9.072, 9.378, 23.731], [3.821, 5.88, 23.741], [-0.026, 2.421, 20.036], [5.452, 4.292, 18.301], [2.685, 3.969, 18.188], [4.38, 1.427, 12.254], [0.789, 7.7, 18.143], [1.044, 10.266, 14.452], [7.184, 4.748, 15.608], [6.865, 3.214, 16.203], [10.278, 2.87, 15.883], [7.783, 4.297, 18.408], [4.1, 10.578, 16.385], [6.492, 5.643, 19.022], [9.098, 6.901, 12.881], [8.746, 0.484, 12.619], [8.774, 5.29, 16.199], [10.338, 4.541, 15.779], [7.354, 8.206, 11.842], [7.165, 9.102, 10.127], [9.4, 0.919, 16.143], [3.048, 8.881, 16.758], [4.024, 9.158, 12.349], [7.04, 9.687, 13.152], [3.992, 7.376, 14.329], [2.049, 0.425, 15.683], [6.834, 1.615, 13.077]]}, "run_times": ["melt and quench of 2 cells with the learned potential PET-MAD, 64 runs (168 atoms): 1,994 to 5,073 s each on 4 vCPUs (AMD EPYC, Intel Xeon).", "r²SCAN relaxation, 128 runs (168 atoms): 128 to 999 s each on 16 vCPUs (AMD EPYC, Intel Xeon).", "HSE06 single point, 4 runs (168 atoms): 721 to 1,553 s each on 16 vCPUs (AMD EPYC, Intel Xeon)."]}